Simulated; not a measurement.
{"formula": "Li4CoTiO6", "space_group": "C2", "property": "refractive index and optical absorption", "method": {"name": "r²SCAN+U by independent particles, moved to HSE06's gap, without excitons, local fields, phonons or spin–orbit coupling", "program": "dft", "known_error": "We have no test on magnets, and in our tests on 54 other crystals with direct gaps over 1.2 eV, it missed the refractive index measured below the gap by 3% on average."}, "notes": ["In a magnet one shift for all transitions is crude, and those within an ion's own shell, which colour many such crystals, are missing.", "The onsets share the error of HSE06's gap. In our tests on 44 magnetic insulators of 3d metals, HSE06 missed the measured gap, mostly an edge of absorption, by 0.7 eV on average, and was usually too wide.", "The remaining notes are on the crystal's structure and ground state.", "In our tests on oxides, the gap in r²SCAN with a U missed measured ones by 0.5 eV on average, and was about as often too wide as too narrow.", "r²SCAN+U can choose the wrong magnetic order, or give one to a crystal that really has none."], "values": {"refractive_index_at_long_wavelengths": 2.25, "electronic_permittivity": 5.07, "refractive_index_at_589_nm": 2.39, "refractive_index_at_589_nm_by_polarisation": {"perpendicular to the ab plane": 2.25, "along b": 2.45, "along a": 2.48}, "birefringence_at_long_wavelengths": 0.174, "birefringence_at_589_nm": 0.227, "abbe_number": 11, "onset_of_direct_absorption_at_1_per_μm_eV": 3.07, "onset_above_band_gap_eV": 0.11, "onset_of_direct_absorption_at_10_per_μm_eV": 3.48, "direct_absorption_at_589_nm_per_μm": 0, "efficiency_of_an_ideal_solar_cell_0.5_μm_thick_by_direct_absorption_percent": 3.7}, "structure": {"cell": {"a": 4.95, "b": 8.605, "c": 5.028, "beta": 109.2}, "sites": [["Li", "2a", 0, 0, 0], ["Li", "2a", 0, 0.3226, 0], ["Li", "2a", 0, 0.6828, 0], ["Li", "2b", 0, 0.1649, 0.5], ["Co", "2b", 0, 0.8324, 0.5], ["Ti", "2b", 0, 0.5001, 0.5], ["O", "4c", 0.2184, 0.6697, 0.7309], ["O", "4c", 0.2392, 0.8412, 0.276], ["O", "4c", 0.2544, 0.4836, 0.2744]], "relaxed_in": "r²SCAN+U (U = 2.3 eV on Co and 1.4 eV on Ti)", "starting_structure": "a calculated one from the Open Quantum Materials Database"}, "ground_state": {"method": "r²SCAN+U", "program": "dft", "energy_above_hull_meV_per_atom": 17, "magnetic_order": "antiferromagnetic"}, "notes_on_the_results": {"notes": ["Every transition is moved up by 1.15 eV, which makes the least direct gap 3.03 eV, as in HSE06. The band gap in HSE06 is 2.96 eV, and without phonons nothing is absorbed between the two.", "The transition across r²SCAN+U's least direct gap is weak: its Kane energy 2|p|²/m is 0.12 eV, as a mean over polarisations. No transition at that point up to 3.0 eV higher has a mean Kane energy of 1 eV.", "Some polarisation reaches 1 per μm at 3.03 eV, and at 3.24 eV all of them do, a spread of 0.20 eV. The first polarisation lies at 15° from a and the last at 34° from c, 90° apart.", "Up to 10 eV, the mean ε₂, smoothed by 0.1 eV, has peaks of 5.9 at 4.6 eV, 5.2 at 5.7 eV, 4.8 at 6.6 eV and 5.8 at 8.5 eV.", "Sunlight (AM1.5G) offers 2.1 mA/cm² above the band gap of 2.96 eV, of which a film 500 nm thick on a mirror, with no reflection at its front, absorbs 1.5 by direct transitions. With only the radiative loss of a perfect absorber with that gap, a film's efficiency would be 3.7%."]}, "run_times": {"this_property": ["HSE06 single point with band energies (24 atoms, 40 k-points, bands at 6 k-points, spin-polarised): 2.0 min on 16 vCPUs (Intel Xeon).", "r²SCAN+U single point with independent-particle optics (24 atoms, 224 k-points, 151 bands, k·p interpolation between the k-points, spin-polarised): 3.1 min on 16 vCPUs (Intel Xeon).", "r²SCAN+U single point with independent-particle optics (24 atoms, 224 k-points, 1 k-point for the optics, 51 empty bands, spin-polarised): 3.7 min on 16 vCPUs (Intel Xeon).", "Together these used 2.3 vCPU-hours."]}}